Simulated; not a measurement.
{"formula": "TaNb2Mo2", "space_group": "Cmcm", "property": "plasma frequency and Fermi velocity", "method": {"name": "r²SCAN", "program": "The DFT code and BoltzTraP2 26.3.1", "known_error": "In our tests on 28 metals, its plasma frequencies missed the measured ones by 13% in the median and were mostly too high, most of all in the magnets Fe and FeSn, at 1.7 and 2.6 times the measured."}, "notes": ["BoltzTraP2 interpolated the bands from 1388 irreducible k-points. The sums over the Fermi surface are at 300 K, without spin–orbit coupling. The plasma frequency is Drude's, unscreened. All electrons are taken to have one mean free path λ, which isn't calculated. Correlations that make electrons heavier are left out."], "structure": {"cell": {"a": 3.231, "b": 22.775, "c": 4.597}, "sites": [["Ta", "4c", 0, 0.1471, 0.25], ["Nb", "4c", 0, 0.7534, 0.25], ["Nb", "4c", 0, 0.9503, 0.25], ["Mo", "4c", 0, 0.3508, 0.25], ["Mo", "4c", 0, 0.5492, 0.25]], "relaxed_in": "r²SCAN", "starting_structure": "a calculated one from the Alexandria database"}, "values": {"plasma_frequency_eV": 6.75, "rms_fermi_velocity_1e5_m_per_s": 6.21, "resistivity_times_mean_free_path_1e-16_ohm_m2": 7.41, "lowest_plasma_frequency_eV": 5.75, "highest_plasma_frequency_eV": 7.58, "resistivity_times_mean_free_path_along_best_axis_1e-16_ohm_m2": 6.0, "resistivity_times_mean_free_path_along_worst_axis_1e-16_ohm_m2": 9.89}, "ground_state": {"method": "r²SCAN", "program": "dft", "energy_above_hull_meV_per_atom": 9, "magnetic_order": "none"}, "notes_on_the_results": {"notes": ["The plasma frequency is 7.58 eV along a, 6.80 along c and 5.75 along b, with a root mean square of 6.75. On their own k-mesh, these sums have 0.77 states per eV and atom at the Fermi level.", "The resistivity times λ is 6.00 × 10⁻¹⁶ Ω m² along a, 7.29 along c and 9.89 along b, with a harmonic mean of 7.41."]}, "run_times": {"this_property": ["r²SCAN single point with band energies, 8 runs (10 atoms, 405 k-points): from 11 s (bands at 96 k-points) to 30 s (bands at 694 k-points) on 16 vCPUs (AMD EPYC), summing to 2.6 min.", "BoltzTraP2, band interpolation and Boltzmann transport, 4 runs (10 atoms, 12 bands): from 9 s (96 irreducible k-points) to 27 s (1,388 irreducible k-points) on 4 vCPUs (AMD EPYC), summing to 63 s.", "Together these used 46 vCPU-minutes."]}}